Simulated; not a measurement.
{"step": "MoO2Cl2* + Si* → MoO2Cl* + SiCl*", "covered_by": "Si*, 12 in the cell, or 10.7 a nm²", "face": "Mo(110)", "about": "Part of a network of reactions for the thermal atomic layer deposition of Mo on itself. The slab was cut from the crystal at rev-vdW-DF2's lattice (a = 3.149 Å), and is 6.7 Å thick, with its lowest 50% of atoms held. In rev-vdW-DF2's tests of this slab with Cl, CO and an adatom, a finer k-mesh than the energies' moved an energy of adsorption by up to 0.03 eV (1.5%), a wider cell (where the site was the same) by 0.02 eV (0.8%), and more held layers by 0.02 eV (0.9%), where the percentages are of those energies' mean size. ", "method": "Plane-wave PAW DFT in our DFT code. rev-vdW-DF2 made the structures and vibrations, from starts that learned potentials proposed, and r²SCAN+rVV10, optB88-vdW and RPBE are single points on those structures. optB88-vdW is close kin to rev-vdW-DF2, so their agreement shows little. RPBE has no dispersion, so it binds large fragments too weakly, to the slab and to each other. A star marks what is adsorbed. Energies are electronic, with no zero-point energy unless they say so. PET-MAD ran with D3 dispersion. The slab is Mo64, with its lowest 32 atoms held, in a cell of 1.12 nm² by 25 Å, with a dipole correction. Its k-mesh is 2×2 shifted for structures and 3×3 for energies, which are extrapolated from a Gaussian smearing of 0.2 eV. Each energy had a search for lower electronic states. rev-vdW-DF2's also tested for a magnet, and the other methods have spin only where it found one. In a bond or a structure the slab's atoms are marked (s) and the layer's (l), and z is from the slab's highest atom under the layer alone. Atoms count as bonded within 1.22 times the sum of their covalent radii plus 0.1 Å, and hollows of different stacking aren't told apart. Wavenumbers are with the slab held still, so by the reduced mass the stretch of a bond to one of its atoms is too low, by up to about half where that atom is much the lighter. The layer is held still too, so the stretch of a heavy atom's bond to one of its light atoms can be several times too low. The layer serves as the surface. Its atoms stay near their places in the lowest arrangement found in which all touch the slab, and none of the slab's moves by over about 1.8 Å. Each energy is taken against that layer alone. Whatever the equation names is added to the whole layer. Whether such a layer would form, or last at a process's temperature, isn't tested here. Each reactant and product is at its lowest found, in a cell of its own with the whole layer.", "the_layer_alone_in_rev-vdW-DF2": {"copies_by_their_bonds": {"Si to 4 Mo": 8, "Si to 3 Mo": 4}, "contacts_of_bonding_length_between_copies": {"Si–Si": 12}}, "search": "The learned potential PET-MAD began 18 scans and 40 guesses with the bonds half made, and refined the lowest. DFT tried 3 of its lowest paths, and a lower one may exist. Moves between sites are taken to be faster than the step.", "known_errors": ["Against 15 barriers of small molecules on Ru, Rh, Ir and NiAl, derived from measurements (three are those of functionals that match molecular beams, one of them RPBE), the mean absolute error was 0.41 eV (46% of the mean size) in rev-vdW-DF2, 0.50 (55%) in r²SCAN+rVV10, 0.35 (39%) in optB88-vdW and 0.16 (18%) in RPBE. On average rev-vdW-DF2 put the 7 from the gas 0.56 eV (77%) too low, the 5 splittings on the surface 0.29 eV (31%) too low and the 3 recombinations 0.28 eV (22%) too high. In rev-vdW-DF2, 29 differences between them of over 0.2 eV (0.87 on average) were 58% off, and 86% had the right sign. So rev-vdW-DF2 missed our pass mark (0.2 eV and 25%, with differences under 50% off and 85% right in sign). RPBE met it. Trends between faces are barely tested. No measured case had a halogen, a precursor or a large ligand, or was on Mo or a silicide.", "In all 26 whole reactions that were checked against tabulated enthalpies (of metal halides, carbonyls and RuO₄), all four methods put the way from the gaseous precursor to the film too far uphill, by a mean 1.6 to 1.9 eV a molecule (47% to 57% of the mean size). Their spread doesn't show this error, and how it's shared among the steps is unknown.", "That check is of clean faces. Among spectators only two values were checked, water's binding among O on Ru and CO's barrier to burning among O on Rh (with 0.44 of a layer, against the measured 0.5), and the mean absolute error was 0.18 eV (20% of the mean size) in rev-vdW-DF2, 0.33 (37%) in r²SCAN+rVV10, 0.18 (21%) in optB88-vdW and 0.27 (30%) in RPBE. These are too few for a pass.", "A lower arrangement may exist. A fragment that is no step's reactant has seldom had such a start.", "Of 161 random states and tops on covered faces, a search twice as long from another seed found one lower by over 0.1 eV for 29 (18%), by 1.12 eV at most, and only a higher one for 25. It found one for 1 of the 2 that had none.", "In 14 random cases with no spin in the narrower cells, VASP's r²SCAN+rVV10 gave the saddles' heights over their two ends within 0.008 eV of this program's on average (1.0% of their mean size), and 0.04 eV at worst."], "outcome": "The top is a saddle that was converged on DFT's forces, with a negative curvature along its mode. DFT relaxations from its two sides gave the structures before and after it. Those could stop at 0.05 eV/Å, so either may be a shelf and no true minimum.", "top_above_the_reactants_eV": {"covered": {"rev-vdW-DF2": 0.86, "r²SCAN+rVV10": 1.01, "optB88-vdW": 0.83, "RPBE": 0.81, "range": "0.20 eV, 23% of their mean size (0.18 eV without RPBE)"}}, "rates": {"about": "By transition-state theory, at kT/h over the highest in free energy of the top and the two sides, with no tunnelling, diffusion or count of equivalent paths. Where two fragments meet, a constant is per site, and is to be multiplied by both coverages. The adsorbate's atoms vibrate harmonically on a rigid slab, with imaginary modes and those under 50 cm⁻¹ raised to that, which understates the entropy of what is loosely bound. They leave out the layer's own vibrations and the entropy of its arrangements. The products apart have no energy here, so no rise to them is counted.", "°C": [200, 300, 400], "forward": {"rev-vdW-DF2_zero_point_change_to_the_top_eV": -0.02, "rev-vdW-DF2_prefactor_over_the_top_at_300_°C_per_s": "5.2e+12", "log10_rate_constant_per_s": {"rev-vdW-DF2": [3.7, 5.3, 6.4], "r²SCAN+rVV10": [2.1, 4.0, 5.3], "optB88-vdW": [4.1, 5.6, 6.7], "RPBE": [4.2, 5.7, 6.8], "range": [2.1, 1.7, 1.5], "range_without_RPBE": [2.0, 1.6, 1.4]}}}, "in_rev-vdW-DF2": {"apart": {"MoO2Cl2*": "Mo to 2 Si; Cl to 1 Si; O to 1 Si", "Si*": "Si to 3 Mo and 2 Si"}, "along_the_path": {"before": {"eV_against_the_top_on_the_structures_mesh": -0.62, "parting_Mo1–Cl2_Å": 2.3, "forming_Cl2–Si6_Å": 4.49, "bonded": "Mo to 2 Si; O to 1 Si; Si to 3 Mo and 2 Si"}, "top": {"eV_against_the_top_on_the_structures_mesh": 0.0, "parting_Mo1–Cl2_Å": 2.61, "forming_Cl2–Si6_Å": 2.55, "bonded": "Mo to 3 Si; O to 1 Si; Si to 3 Mo and 2 Si"}, "after": {"eV_against_the_top_on_the_structures_mesh": -0.9, "parting_Mo1–Cl2_Å": 4.25, "forming_Cl2–Si6_Å": 2.08, "bonded": "Mo to 3 Si; O to 1 Si; Si to 3 Mo and 2 Si"}}, "at_the_top": {"bonds_to_the_slab_Å": {"Mo1–Si(l)": [2.66, 2.75, 3.16], "O5–Si(l)": [1.62], "Si6–Si(l)": [2.4, 2.43], "Si6–Mo(s)": [2.64, 2.73, 2.81]}, "own_bonds_Å": {"Mo1–Cl2": 2.61, "Mo1–Cl3": 2.35, "Mo1–O4": 1.69, "Mo1–O5": 1.98, "Cl2–Si6": 2.55}, "bader_charge_e": -1.14, "bader_charges_e": {"Mo1": 1.84, "Cl2": -0.55, "Cl3": -0.52, "O4": -0.71, "O5": -1.38, "Si6": 0.17}, "work_function_eV": {"the_layer_alone": 5.19, "with_it": 5.81}, "moment_of_the_cell_μB": 0.73, "wavenumbers_cm-1": "98i 42 64 75 92 106 135 147 196 201 226 231 265 270 321 431 718 952"}}, "notes": ["The equation's Si* is a further atom on the whole layer, which is often bound more weakly than the layer's own, and its coverage isn't the layer's. Handing the same piece to the layer's own atoms is another step, the plain splitting.", "The clean face's top is no saddle."], "doubts": ["Some of these results are doubtful; see the notes after them."], "notes_on_the_results": {"doubts": ["In rev-vdW-DF2 1 of 5 starts of MoO2Cl2* didn't stay as they were. The lowest of those became MoO2Cl* + Cl*, 0.23 eV above the given state, which may be short-lived.", "On PET-MAD 51 of 64 starts of MoO2Cl2* on the clean face broke up, so it may split as it lands. Its state is only the lowest that stayed whole.", "In rev-vdW-DF2 1 of 5 starts of Si* didn't stay as they were. The lowest of those moved an atom of the surface by 1.9 Å, 0.33 eV above the given state.", "The top moves an atom of the slab or the layer by 0.95 Å, so it doesn't simply lie on the face as that was cut."]}, "run_times": ["a search for a fragment's layers with the learned potential PET-MAD (89 atoms): 1,412 s on 16 vCPUs (AMD EPYC).", "anneals by molecular dynamics, and relaxations with a learned potential, and not DFT (76 atoms): 113 s on one shared H100.", "relaxations with a learned potential, and not DFT (76 atoms): 1 s on one shared H100.", "rev-vdW-DF2 relaxation of a slab in our DFT code, 5 runs (76 atoms): 47 to 132 s each on 16 vCPUs (AMD EPYC).", "rev-vdW-DF2 single point on a slab in our DFT code, with a search for lower electronic states, 4 runs (76 to 82 atoms): 22 to 528 s each on 16 vCPUs (AMD EPYC).", "a search for a fragment's poses with the learned potential PET-MAD (81 atoms): 422 s on 16 vCPUs (AMD EPYC).", "a search for a step's saddles with the learned potential PET-MAD (82 atoms): 1,157 s on 16 vCPUs (AMD EPYC).", "rev-vdW-DF2 search for a saddle and its ends in our DFT code, with the learned potential PET-MAD choosing the steps (82 atoms): 2,178 s on 16 vCPUs (AMD EPYC).", "r²SCAN+rVV10 single point on a slab in our DFT code, with a search for lower electronic states, 2 runs (76 to 82 atoms): 166 to 437 s each on 16 vCPUs (AMD EPYC).", "optB88-vdW single point on a slab in our DFT code, with a search for lower electronic states, 2 runs (76 to 82 atoms): 41 to 254 s each on 16 vCPUs (AMD EPYC).", "RPBE single point on a slab in our DFT code, with a search for lower electronic states, 2 runs (76 to 82 atoms): 73 to 221 s each on 16 vCPUs (AMD EPYC, Intel Xeon).", "rev-vdW-DF2 force constants of an adsorbate by finite differences in our DFT code (82 atoms): 870 s on 16 vCPUs (AMD EPYC)."]}